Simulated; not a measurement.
{"formula": "NaBiSn2Br8", "space_group": "P2/m", "property": "band gap", "method": {"name": "HSE06, without phonons or spin–orbit coupling, but for the values that name the coupling", "program": "dft", "known_error": "In our tests on 56 compounds of Tl, Pb or Bi, HSE06 without spin–orbit coupling missed the measured gap by 0.5 eV on average, and was usually too wide."}, "notes": ["HSE06's band edges were sought on its k-mesh, at points where the ground state's bands lie at or near their edges, and where its own levels pointed to a narrower gap. So a place that symmetry doesn't fix is usually taken from those bands, and is only rough.", "The change that spin–orbit coupling makes to the gap is from HSE06 made self-consistent with it.", "In our tests on 16 gaps under 4 eV, HSE06 with the coupling was 0.2 eV narrower than measured on average, and it can be 1 eV narrower in an ionic crystal.", "Coordinates of k are in the reciprocal axes of the conventional cell."], "values": {"band_gap_eV": 2.46, "gap_type": "indirect", "valence_top_at": "zone-boundary point k = (0, 0.5, 0)", "conduction_bottom_at": "zone-boundary point k = (0, 0, 0.5)", "least_direct_gap_eV": 2.76, "least_direct_gap_at": "near k = (0.24, 0.48, 0.17)", "band_gap_with_spin_orbit_eV": 1.73, "least_direct_gap_with_spin_orbit_eV": 1.99}, "structure": {"cell": {"a": 6.684, "b": 8.534, "c": 7.075, "beta": 91.08}, "sites": [["Na", "1a", 0, 0, 0], ["Bi", "1b", 0, 0.5, 0], ["Sn", "2l", 0.5, 0.244, 0.5], ["Br", "2m", 0.2571, 0, 0.6503], ["Br", "2n", 0.2288, 0.5, 0.6629], ["Br", "4o", 0.2495, 0.2529, 0.1475]], "relaxed_in": "r²SCAN+rVV10", "starting_structure": "a calculated one from the Alexandria database"}, "ground_state": {"method": "r²SCAN+rVV10", "program": "dft", "energy_above_hull_meV_per_atom": 37, "band_gap_eV": 2.1, "band_gap_with_spin_orbit_eV": 1.4, "magnetic_order": "none"}, "run_times": {"this_property": ["HSE06 single point with band energies, 2 runs (12 atoms): 28 s (12 k-points, bands at 3 k-points) and 37 s (36 k-points, bands at 7 k-points) on 16 vCPUs (Intel Xeon).", "HSE06+SOC single point with band energies (12 atoms, 12 k-points, bands at 3 k-points): 2.0 min on 16 vCPUs (Intel Xeon).", "Together these used 50 vCPU-minutes."]}}